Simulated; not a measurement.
{"formula": "Tl4AgNp3O12", "space_group": "Im-3m", "property": "band gap", "method": {"name": "HSE06, without phonons or spin–orbit coupling", "program": "dft", "known_error": "In our tests HSE06 left no gap in two magnets that are measured to have one of about 1 eV or more."}, "notes": ["The calculation keeps the crystal's symmetry, so it could miss a gap that needs orbitals or charges to order, or atoms to pair.", "The remaining notes are on the crystal's structure and ground state.", "A partly filled 5f shell has several states in r²SCAN, and a calculation can end in one that is up to 0.1 eV per atom above the lowest, with another gap and another ranking of the magnetic orders.", "The ground state's moments on neptunium are the spins alone, without the orbital moments that spin–orbit coupling brings. The real moments on neptunium, and their order, may be quite different, or they may vanish.", "Without a U, r²SCAN can turn an insulating oxide or halide with moments into a metal.", "r²SCAN can give a metal moments that are too large, or that the real one lacks, and can choose the wrong order."], "caution": "Some of these results are doubtful; see the notes after them.", "values": {"band_gap_eV": 0.0, "sizes_of_the_largest_moments_within_atomic_spheres_μB": {"Np": 0.89}}, "structure": {"cell": {"a": 8.648}, "sites": [["Tl", "8c", 0.25, 0.25, 0.25], ["Ag", "2a", 0, 0, 0], ["Np", "6b", 0, 0.5, 0.5], ["O", "12d", 0.25, 0, 0.5], ["O", "12e", 0.284, 0, 0]], "relaxed_in": "r²SCAN", "starting_structure": "a calculated one from the Alexandria database"}, "ground_state": {"method": "r²SCAN", "program": "dft", "energy_above_hull_meV_per_atom": 35, "band_gap_eV": 0.0, "band_gap_with_spin_orbit_eV": 0.0, "magnetic_order": "antiferromagnetic", "kind_of_order_is_decided_in_this_method": false}, "notes_on_the_results": {"notes": ["HSE06's run for the gap ends with other moments than the ground state's: the net moment per formula unit goes from 0.00 to 1.00 μB.", "The remaining notes are on the crystal's structure and ground state.", "The magnetic order is undecided, since the lowest states are too close to rank with confidence.", "The ground state's Fermi level lies less than 0.1 eV below a gap of about 1.2 eV, with 2 holes between them for every 40 atoms. r²SCAN puts the filled 5f levels of neptunium too high and the empty ones too low, which can close a gap."]}, "run_times": {"this_property": ["HSE06 single point with band energies, 2 runs (40 atoms, 3×3×3 k-mesh, bands at 3 k-points, spin-polarised): 13 to 21 min each on 32 vCPUs (Intel Xeon).", "PBEsol+U single point, 3 runs (40 atoms, 4 k-points, spin-polarised): 29 to 47 s each on 4 vCPUs (Intel Xeon), summing to 1.9 min.", "PBEsol+U search for the lowest filling of the orbitals (40 atoms, 4 k-points, spin-polarised, light settings): 3.6 min on 4 vCPUs (Intel Xeon).", "Together these used 19 vCPU-hours."]}}